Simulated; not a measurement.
{"step": "Al(N(CH3)2)(EtCp)* → Al(N(CH3)2)* + (EtCp)*", "abbreviations": {"EtCp": "ethylcyclopentadienyl, C7H9"}, "face": "CoAl(110)", "about": "Part of a network of reactions for the thermal atomic layer deposition of CoAl on itself. The slab was cut from the crystal at rev-vdW-DF2's lattice (a = 2.839 Å), and is 6.2 Å thick, with its lowest 50% of atoms held and Al and Co outermost. It's the face that NiAl and RhAl have lowest in rev-vdW-DF2, and its surface energy is 5% above that of CoAl's own lowest, (210), at the middle of the film's range of chemical potentials. In rev-vdW-DF2's tests of this slab with Cl, CO and an adatom, a finer k-mesh than the energies' moved an energy of adsorption by up to 0.02 eV (0.8%), a wider cell (where the site was the same) by 0.006 eV (0.3%), and more held layers by 0.04 eV (1.9%), where the percentages are of those energies' mean size. The clean slab has no moment in rev-vdW-DF2, but r²SCAN+rVV10 has a magnetic state that is 41 meV an atom lower, which isn't used.", "method": "Plane-wave PAW DFT in our DFT code. rev-vdW-DF2 made the structures and vibrations, from starts that learned potentials proposed, and r²SCAN+rVV10, optB88-vdW and RPBE are single points on those structures. optB88-vdW is close kin to rev-vdW-DF2, so their agreement shows little, and RPBE has no dispersion, so it binds large fragments too weakly. A star marks what is adsorbed. Each fragment is alone in its cell on a clean face, where a film that grows is crowded and rough. Energies are electronic, with no zero-point energy unless they say so. The slab is Al56Co56, with its lowest 56 atoms held, in a cell of 1.60 nm² by 25 Å, with a dipole correction. Its k-mesh is 2×2 shifted for structures and 2×2 shifted for energies, which are extrapolated from a Gaussian smearing of 0.2 eV. Each energy had a search for lower electronic states. rev-vdW-DF2's also tested for a magnet, and the other methods have spin only where it found one. Wavenumbers are with the slab held still, so by the reduced mass the stretch of a bond to one of its atoms is too low, by up to about half where that atom is much the lighter. Reactants and products are each at their lowest found, and apart, from runs that aren't among those timed here. Atoms count as bonded within 1.22 times the sum of their covalent radii plus 0.1 Å, and hollows of different stacking aren't told apart.", "search": "The learned potential PET-MAD began 32 scans, and refined the lowest, which it also tried at 24 other places. Another learned potential climbed from 32 copies of the lowest tops. DFT tried 3 of the lowest paths, and a lower one may exist. Moves between sites and conformers are taken to be faster than the step. One calculator jumped between all these structures, which is the likely cause of any warning on its trajectory's energy.", "known_errors": ["Against 15 barriers of small molecules on Ru, Rh, Ir and NiAl, derived from measurements (three are those of functionals that match molecular beams, one of them RPBE), the mean absolute error was 0.41 eV (46% of the mean size) in rev-vdW-DF2, 0.50 (55%) in r²SCAN+rVV10, 0.35 (39%) in optB88-vdW and 0.16 (18%) in RPBE. On average rev-vdW-DF2 put the 7 from the gas 0.56 eV (77%) too low, the 5 splittings on the surface 0.29 eV (31%) too low and the 3 recombinations 0.28 eV (22%) too high. In rev-vdW-DF2, 29 differences between them of over 0.2 eV (0.87 on average) were 58% off, and 86% had the right sign. So rev-vdW-DF2 missed our pass mark (0.2 eV and 25%, with differences under 50% off and 85% right in sign). RPBE met it. Trends between faces are barely tested. No measured case had a halogen, a precursor or a large ligand, or was on Mo or a silicide.", "In all 26 whole reactions that were checked against tabulated enthalpies (of metal halides, carbonyls and RuO₄), all four methods put the way from the gaseous precursor to the film too far uphill, by a mean 1.6 to 1.9 eV a molecule (47% to 57% of the mean size). Their spread doesn't show this error, and how it's shared among the steps is unknown.", "A random 162 steps were searched again on PET-MAD alone, about three times as hard and from another seed. In rev-vdW-DF2 its top was over 0.1 eV lower (about 14% of a typical barrier) in 24, and that much higher in 11. Only 10 of the lower ones were converged saddles that lead to the products, and those were at most 0.5 eV lower.", "As a test of the program alone, VASP made r²SCAN+rVV10 single points on the same structures for 1099 steps of smaller fragments without spin. Its barriers differed from our DFT code's by a mean 0.004 eV (0.6% of their mean size), and by at most 0.03."], "outcome": "The top is a saddle that was converged on DFT's forces, with a negative curvature along its mode. DFT relaxations from its two sides gave the structures before and after it. Those could stop at 0.05 eV/Å, so either may be a shelf and no true minimum.", "top_above_the_reactants_eV": {"r²SCAN+rVV10": 0.77, "optB88-vdW": 0.46, "RPBE": 0.39}, "reaction_energy_eV": {"rev-vdW-DF2": 0.01, "r²SCAN+rVV10": 0.11, "optB88-vdW": -0.04, "RPBE": -0.29, "range": "0.40 eV, 356% of their mean size (0.15 eV without RPBE)", "signs": "differ"}, "rates": {"about": "By transition-state theory, at kT/h over the highest in free energy of the top and the two sides, with no tunnelling, diffusion or count of equivalent paths. Where two fragments meet, a constant is per site, and is to be multiplied by both coverages. The adsorbate's atoms vibrate harmonically on a rigid slab, with imaginary modes and those under 50 cm⁻¹ raised to that, which understates the entropy of what is loosely bound.", "°C": [200, 300, 400], "forward": {"rev-vdW-DF2_zero_point_change_to_the_top_eV": -0.03, "rev-vdW-DF2_prefactor_over_the_top_at_300_°C_per_s": "7.7e+13", "log10_rate_constant_per_s": {"rev-vdW-DF2": [7.8, 8.9, 9.7], "r²SCAN+rVV10": [5.9, 7.4, 8.4], "optB88-vdW": [9.2, 10.1, 10.7], "RPBE": [10.0, 10.8, 11.3], "range": [4.1, 3.4, 2.9], "range_without_RPBE": [3.3, 2.7, 2.3]}}, "backward": {"rev-vdW-DF2_zero_point_change_to_the_top_eV": -0.03, "rev-vdW-DF2_prefactor_over_the_top_at_300_°C_per_s": "4.1e+12", "log10_rate_constant_per_s": {"rev-vdW-DF2": [6.8, 7.8, 8.6], "r²SCAN+rVV10": [6.0, 7.2, 8.0], "optB88-vdW": [7.6, 8.5, 9.2], "RPBE": [5.7, 7.0, 7.8], "range": [1.9, 1.5, 1.4], "range_without_RPBE": [1.6, 1.3, 1.2]}}}, "in_rev-vdW-DF2": {"apart": {"Al(N(CH3)2)(EtCp)*": "Al to 2 Al and 2 Co; C to 1 Al and 1 Co (×2); C to 1 Co (×2); C to 1 Al", "Al(N(CH3)2)*": "Al to 2 Al and 2 Co", "(EtCp)*": "C to 1 Co (×2); C to 1 Al and 1 Co"}, "along_the_path": {"before": {"eV_against_the_top_on_the_structures_mesh": -0.15, "parting_Al1–C14_Å": 2.19, "bonded": "Al to 2 Al and 2 Co; C to 1 Co; C to 1 Al and 2 Co; H to 1 Co"}, "top": {"eV_against_the_top_on_the_structures_mesh": 0.0, "parting_Al1–C14_Å": 3.02, "bonded": "Al to 2 Al and 2 Co; C to 1 Co (×2)"}, "after": {"eV_against_the_top_on_the_structures_mesh": -0.32, "parting_Al1–C14_Å": 3.04, "bonded": "Al to 2 Al and 2 Co; C to 1 Co (×2); C to 1 Al and 2 Co"}}, "at_the_top": {"bonds_to_the_slab_Å": {"Al1–Co(s)": [2.36, 2.36], "Al1–Al(s)": [2.69, 2.77], "C10–Co(s)": [2.15], "C12–Co(s)": [2.19]}, "own_bonds_Å": {"C2–C6": 1.53, "C6–C9": 1.5, "C9–C10": 1.44, "C10–C12": 1.48, "C12–C14": 1.43, "C9–C16": 1.42, "C14–C16": 1.4, "Al1–N22": 1.79, "C18–N22": 1.45, "N22–C23": 1.45}, "bader_charge_e": 0.46, "bader_charges_e": {"Al1": 1.66, "C2": 0.03, "C6": 0.04, "C9": -0.06, "C10": -0.19, "C12": -0.2, "C14": -0.11, "C16": -0.09, "C18": 0.35, "N22": -1.41, "C23": 0.35}, "work_function_eV": {"clean": 5.01, "with_it": 4.38}, "d_band_centre_of_the_bonded_atoms_when_clean_eV": -0.72, "largest_move_of_a_slab_atom_Å": 0.15, "wavenumbers_cm-1": "100i 35 42 48 61 63 104 107 118 147 158 167 198 221 224 237 240 254 280 301 375 407 520 567 592 613 640 742 776 800 814 862 886 950 969 971 1021 1037 1047 1050 1054 1072 1118 1152 1160 1204 1233 1255 1270 1300 1324 1365 1387 1394 1397 1417 1419 1427 1431 1442 1447 1450 1466 2795 2845 2855 2887 2892 2896 2925 2948 2969 2970 2972 2988 3011 3097 3131", "structure_Å": "Al1 0.00 0.00 1.72; C2 -4.60 -0.04 3.66; H3 -4.12 -0.74 2.95; H4 -5.60 -0.45 3.90; H5 -4.01 -0.04 4.58; C6 -4.73 1.36 3.07; H7 -5.20 2.03 3.81; H8 -5.43 1.34 2.21; C9 -3.43 1.98 2.64; C10 -3.29 3.25 1.96; H11 -4.03 4.04 2.17; C12 -1.85 3.60 1.99; H13 -1.50 4.64 2.06; C14 -1.20 2.57 2.74; H15 -0.15 2.58 3.00; C16 -2.15 1.60 3.10; H17 -1.94 0.71 3.69; C18 1.55 0.05 4.13; H19 2.11 0.77 3.51; H20 2.26 -0.73 4.46; H21 1.20 0.58 5.04; N22 0.44 -0.52 3.38; C23 -0.31 -1.51 4.13; H24 -0.77 -1.08 5.04; H25 0.35 -2.34 4.46; H26 -1.11 -1.94 3.51; Al(s) -1.21 1.70 -0.10; Al(s) 1.13 -1.62 -0.09; Co(s) 1.09 0.88 -0.18; Co(s) -1.21 -0.75 -0.16; Co(s) -3.53 2.56 -0.07; Co(s) -1.29 4.14 -0.06"}}, "notes": ["Whatever has over nine atoms other than H is in a wider cell than the rest. Each energy is taken against its own cell's clean slab."], "doubts": ["Some of these results are doubtful; see the notes after them."], "notes_on_the_results": {"doubts": ["Al(N(CH3)2)(EtCp)* had the program's warning on its electronic state: unconfirmed nonmagnetic state.", "Al(N(CH3)2)(EtCp)* has a ring that lies on the slab, and holds its Al by only one carbon, so it's well on the way to splitting.", "The top had the program's warning on its electronic state: unconfirmed nonmagnetic state."]}, "run_times": ["a search for a fragment's poses with the learned potential PET-MAD (138 atoms): 1,044 s on 16 vCPUs (AMD EPYC).", "a search for a step's saddles with the learned potential PET-MAD (138 atoms): 1,631 s on 16 vCPUs (AMD EPYC).", "rev-vdW-DF2 search for a saddle and its ends in our DFT code, with the learned potential PET-MAD choosing the steps, 2 runs (138 atoms): 1,419 to 3,335 s each on 16 vCPUs (AMD EPYC, Intel Xeon).", "rev-vdW-DF2 relaxation of a slab in our DFT code (112 atoms): 90 s on 16 vCPUs (AMD EPYC).", "rev-vdW-DF2 single point on a slab in our DFT code, with a search for lower electronic states, 3 runs (112 to 138 atoms): 39 to 3,278 s each on 16 vCPUs (AMD EPYC).", "r²SCAN+rVV10 single point on a slab in our DFT code, with a search for lower electronic states, 2 runs (112 to 138 atoms): 143 to 229 s each on 16 vCPUs (AMD EPYC).", "optB88-vdW single point on a slab in our DFT code, with a search for lower electronic states, 2 runs (112 to 138 atoms): 59 to 110 s each on 16 vCPUs (AMD EPYC, Intel Xeon).", "RPBE single point on a slab in our DFT code, with a search for lower electronic states, 2 runs (112 to 138 atoms): 37 to 39 s each on 16 vCPUs (AMD EPYC).", "searches for saddles and their ends with a learned potential, and not DFT (138 atoms): 31 s on one shared H100.", "rev-vdW-DF2 force constants of an adsorbate by finite differences in our DFT code, 5 runs (138 atoms): 623 to 2,244 s each on 16 vCPUs (AMD EPYC, Intel Xeon)."]}